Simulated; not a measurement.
{"formula": "YCrOTe2", "space_group": "C2/m", "property": "magnetocrystalline anisotropy and orbital moments", "method": {"name": "r²SCAN with spin–orbit coupling, in the projected form, by second variation, summed by tetrahedra, without the spins' canting", "program": "dft", "known_error": "On 20 ferromagnetic metals in our tests, given their measured structures and orders, it had the measured easy direction for 16 and the anisotropy constant within a factor of two for 10, but another order can reverse its sign. r²SCAN has no unique form for spins that can tilt. On 60 random magnets with small cells, in the DFT code but with smearing, older PAW data and coarser k-meshes, the spin–orbit part in its multicollinear form, which we trust less, differed from the projected form's by a median of 21%, and had the other sign for 6."}, "notes": ["The anisotropy field is 2K/M, the magnetic hardness is √(K/μ₀M²), and the bound on the energy product is for a coercivity as large as that field.", "The anisotropy is for 0 K, and includes the dipolar energy. We haven't tested the orbital moments against measurements.", "An element's sites are numbered as they come in the structure.", "The remaining notes are on the crystal's structure and ground state.", "r²SCAN can give a metal moments that are too large, or that the real one lacks, and can choose the wrong order."], "structure": {"cell": {"a": 11.933, "b": 3.922, "c": 9.275, "beta": 95.44}, "sites": [["Y", "4i", 0.2104, 0, 0.3466], ["Cr", "2a", 0, 0, 0], ["Cr", "2d", 0, 0.5, 0.5], ["O", "4i", 0.3342, 0, 0.5467], ["Te", "4i", 0.0595, 0, 0.7089], ["Te", "4i", 0.351, 0, 0.9316]], "relaxed_in": "r²SCAN", "starting_structure": "a calculated one, made by putting other elements into a structure from the Materials Project or the Crystallography Open Database and relaxing it with the learned potential PET-OMat"}, "values": {"anisotropy_constant_MJ_per_m3": 0.6, "anisotropy_energy_meV_per_magnetic_atom": 0.4, "easy_axis": "[1 0 −0.61]", "hard_axis": "[0.43 0 1]", "direction_is_clear_of_the_k_point_error": true, "anisotropy_field_T": 4.5, "magnetic_hardness_parameter": 2.59, "bound_on_the_energy_product_kJ_per_m3": 22, "spin_magnetisation_T": 0.34, "orbital_moments_μB": {"spins along [1 0 −0.61]": {"Cr1": 0.03, "Cr2": 0.039, "Te1": 0.02, "Te2": 0.014}, "spins along b": {"Cr1": 0.021, "Cr2": -0.01, "Te1": 0.016, "Te2": 0.02}}}, "ground_state": {"method": "r²SCAN", "program": "dft", "energy_above_hull_meV_per_atom": 118, "magnetic_order": "ferromagnetic"}, "notes_on_the_results": {"notes": ["Spin–orbit coupling is added to the collinear state by second variation. In r²SCAN the spin moments within atomic spheres are Cr1 3.17, Cr2 2.77, Te1 −0.11, Te2 −0.12 μB.", "The easiest direction is [1 0 −0.61]. Spins along b cost 0.40 meV per magnetic atom more, and along [0.43 0 1], the hardest, 1.78. The barrier between the first two is K = 0.60 MJ/m³, to within about 0.01 from the k-points and how they are summed.", "In meV per magnetic atom, the energy along b less that along [1 0 −0.61] is made of +0.42 from spin–orbit coupling in second variation with smearing, −0.01 from removing the smearing and −0.01 from the dipolar fields between the atoms (without a sample's shape). Half the change in each element's spin–orbit energy is Y +0.00, Cr −0.05, O +0.00, Te +0.45. That splits what two elements cause together equally between them, and would add up to the first part if second order were exact.", "Orbital moments are means over a site's atoms, projected on orthogonalised (Löwdin) atomic orbitals, in second variation, and positive where parallel to the atom's spin.", "The dipolar part is summed over the spin density of the run without spin–orbit coupling. It leaves out each atom's field on itself, taking an atom to be all the points that lie nearest to it. With touching spheres as the atoms, it would be −0.02 meV per magnetic atom, in place of −0.01.", "In its projected form, r²SCAN sees the spin density only along the direction that is being tested, so a tilt of the spins away from that direction has no exchange field. Symmetry lets the spins cant when they lie along some of these directions. The projected form leaves out the energy of that canting, which can exceed the whole anisotropy, and reverse its sign.", "The finest k-mesh has 1,536 points. The directions' energies are summed on it by tetrahedra, which have no smearing but converge more slowly with the k-mesh. The density, the spin and orbital moments and the elements' shares have a Gaussian smearing of 0.1 eV. The PAW data and the cutoff, of 594 eV, are the defaults of the DFT code."]}, "run_times": {"this_property": ["r²SCAN single point (10 atoms, 192 k-points, spin-polarised): 26 s on 8 vCPUs (Intel Xeon).", "NumPy and SciPy, dipolar sum over the spin density: 5 s on 8 vCPUs (Intel Xeon).", "r²SCAN single point with force-theorem magnetic anisotropy, continued from the converged state, 2 runs (10 atoms, 192 k-points, spin-polarised): 57 s and 3.2 min (1,536-point k-mesh for the non-self-consistent bands) on 8 vCPUs (Intel Xeon).", "Together these used 38 vCPU-minutes."]}}